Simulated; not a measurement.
{"material": "amorphous Si₀.₈La₀.₂O₁.₁₆N₀.₅ on GaN", "family": "amorphous insulators on GaN and silicon carbide", "design": {"channel": "GaN", "host": "Si", "guest": "La", "share": 0.2, "nitrogen": 0.3}, "what": "one cell of amorphous Si₀.₈La₀.₂O₁.₁₆N₀.₅", "formula": "La9N21O50Si34", "method": "Quenched from the melt with the learned potential PET-MAD, which also gave the vibrations, and relaxed with its cell in r²SCAN (our DFT code). The gap with vibrations is from one snapshot, so its difference from the gap at rest is noisy. A gap is at Γ. It passes over one filled level for every 20 anions, and up to as many empty ones that are spread over fewer than ten atoms. The optical permittivity is from r²SCAN in VASP.", "check_against_measurements": {"summary": "Barriers for holes were compared with 18 photoemission values from three groups, mostly of simple oxides on GaN. A change of insulator within one group's values was 0.63 eV off, against 1.03 eV for predicting no change, but among the metal oxides alone it was hardly better than predicting no change. Barriers for electrons failed the same check (1.6 eV off, no better than no change), and oxynitrides, the interface's own dipole and the other properties are unchecked.", "properties": {"barrier for holes": {"bar": "missed, with an error in a change of 0.63 eV, where 0.5 was allowed and predicting no change gives 1.03", "least_change_taken_as_resolved": "0.65 eV"}}, "failed": {"barrier for electrons": "an error in a change of 1.63 eV, against a bar of 0.50 and 1.60 for predicting no change"}}, "known_limit": "Against 12 measured cases on GaN and SiC, ten of this method's conduction edges were within about 0.8 eV, as often high as low. MgO's was about 3 eV too low, and that of an oxide of Al and Ti 1.5 eV too high. So a change in the barrier for electrons between insulators was no better than predicting none.", "caveats": ["By our own rule, a cell is partly crystallised if its cations' strongest Bragg peak is over half a perfect crystal's. Glassy ones have 0.15 to 0.4 of it, and some lie between.", "The hybrid's gaps of these glasses can miss those of real films by about 2 eV either way. Silica's is 9.9 eV against a measured 8.9 (Afanas'ev and Stesmans, 2000), and MgO's barriers on GaN are 2.3 eV for holes and 0.1 for electrons, against a measured 1.2 and 2.8 (Supardan and colleagues, 2019)."], "quench_ps": 14.1, "partly_crystallised": false, "density_g_cm3": 3.525, "optical_permittivity_zz": 3.116, "gap_ev": {"r2scan": 3.943, "hse06": 4.806, "dielectric_dependent_pbe0": 6.17, "dielectric_dependent_pbe0_with_vibrations": 5.894}, "cations": {"La": {"anions_around": 6.556, "median_bond_angstrom": 2.547}, "Si": {"anions_around": 4.0, "median_bond_angstrom": 1.674}}, "largest_force_left_ev_angstrom": 0.023, "structure_from_learned_potential": {"lattice_angstrom": [[11.608, 0.0, 0.0], [0.0, 11.608, 0.0], [0.0, 0.0, 11.608]], "sites_fractional": [["La", 0.5697, 0.5222, 0.8388], ["O", 0.7837, 0.8729, 0.2515], ["O", 0.5528, 0.6008, 0.5397], ["O", 0.8298, 0.196, 0.9162], ["N", 0.6113, 0.7446, 0.353], ["O", 0.6356, 0.0636, 0.2544], ["La", 0.1568, 0.4066, 0.9799], ["La", 0.2589, 0.5561, 0.4349], ["N", 0.1832, 0.5516, 0.6396], ["Si", 0.9335, 0.8443, 0.2508], ["N", 0.5029, 0.3133, 0.7968], ["O", 0.976, 0.391, 0.0769], ["Si", 0.5039, 0.2671, 0.9338], ["Si", 0.0685, 0.4733, 0.6013], ["O", 0.3879, 0.0344, 0.1229], ["O", 0.1068, 0.1114, 0.6635], ["O", 0.4004, 0.8268, 0.8911], ["Si", 0.3625, 0.9895, 0.2525], ["O", 0.0758, 0.8161, 0.9456], ["O", 0.01, 0.9167, 0.5861], ["Si", 0.0419, 0.8205, 0.4877], ["La", 0.8751, 0.3094, 0.7482], ["N", 0.768, 0.2827, 0.1322], ["O", 0.2071, 0.6589, 0.2813], ["La", 0.849, 0.8628, 0.8611], ["Si", 0.0537, 0.3988, 0.3303], ["O", 0.7237, 0.2471, 0.6534], ["N", 0.8875, 0.7008, 0.2789], ["O", 0.0795, 0.5968, 0.0382], ["N", 0.5781, 0.8221, 0.5916], ["O", 0.4617, 0.1634, 0.4969], ["N", 0.9784, 0.1672, 0.0891], ["O", 0.2952, 0.4444, 0.112], ["O", 0.6141, 0.3831, 0.4638], ["Si", 0.2882, 0.3353, 0.2066], ["Si", 0.275, 0.7536, 0.2112], ["O", 0.8839, 0.0987, 0.6435], ["N", 0.1933, 0.3778, 0.307], ["O", 0.3965, 0.6346, 0.7525], ["Si", 0.5157, 0.4711, 0.4945], ["Si", 0.1796, 0.2241, 0.6234], ["O", 0.7941, 0.6646, 0.6782], ["Si", 0.2931, 0.1164, 0.0479], ["N", 0.9777, 0.0136, 0.9127], ["N", 0.2301, 0.646, 0.8755], ["N", 0.9574, 0.2886, 0.2981], ["Si", 0.7406, 0.1822, 0.0312], ["La", 0.5205, 0.967, 0.9308], ["O", 0.7951, 0.1821, 0.4467], ["O", 0.9184, 0.6524, 0.8722], ["La", 0.5757, 0.2271, 0.3466], ["Si", 0.1489, 0.7029, 0.983], ["Si", 0.3891, 0.3462, 0.718], ["Si", 0.3403, 0.1129, 0.4637], ["O", 0.0395, 0.2553, 0.8726], ["Si", 0.5259, 0.8066, 0.2451], ["N", 0.9714, 0.696, 0.5014], ["O", 0.4254, 0.4223, 0.6013], ["Si", 0.9142, 0.1683, 0.3698], ["Si", 0.8717, 0.6145, 0.5705], ["Si", 0.8595, 0.5784, 0.7758], ["O", 0.3174, 0.977, 0.5014], ["Si", 0.0054, 0.0561, 0.5865], ["O", 0.8204, 0.5606, 0.4504], ["O", 0.8139, 0.7831, 0.0386], ["O", 0.9812, 0.5108, 0.266], ["O", 0.0854, 0.3317, 0.6293], ["N", 0.6024, 0.8587, 0.122], ["O", 0.008, 0.115, 0.4598], ["N", 0.7746, 0.0369, 0.0741], ["N", 0.6844, 0.6411, 0.1604], ["O", 0.4422, 0.6085, 0.9735], ["N", 0.1969, 0.0252, 0.005], ["N", 0.9916, 0.921, 0.1369], ["O", 0.0065, 0.878, 0.3649], ["O", 0.2391, 0.7576, 0.0774], ["Si", 0.9131, 0.2879, 0.1508], ["N", 0.9373, 0.5117, 0.664], ["Si", 0.6946, 0.9692, 0.1783], ["Si", 0.2668, 0.5681, 0.7534], ["Si", 0.6357, 0.9281, 0.656], ["O", 0.3352, 0.1058, 0.3222], ["O", 0.2431, 0.2309, 0.1172], ["O", 0.8865, 0.0707, 0.275], ["Si", 0.9136, 0.0465, 0.138], ["O", 0.4238, 0.317, 0.2366], ["O", 0.4388, 0.5008, 0.3805], ["O", 0.2312, 0.1942, 0.4983], ["O", 0.1806, 0.7957, 0.4917], ["O", 0.6441, 0.7021, 0.9243], ["O", 0.3916, 0.1766, 0.9578], ["O", 0.2918, 0.2468, 0.7007], ["Si", 0.2953, 0.8555, 0.4365], ["Si", 0.9711, 0.1548, 0.9417], ["O", 0.5303, 0.3855, 0.0049], ["N", 0.0433, 0.4821, 0.4556], ["Si", 0.9458, 0.5936, 0.3798], ["N", 0.2675, 0.881, 0.2883], ["Si", 0.3735, 0.6937, 0.887], ["O", 0.4188, 0.7227, 0.2051], ["Si", 0.5392, 0.7342, 0.4909], ["Si", 0.7615, 0.1404, 0.5786], ["Si", 0.0782, 0.9489, 0.0004], ["La", 0.8867, 0.5738, 0.0788], ["N", 0.6654, 0.9462, 0.7933], ["O", 0.3964, 0.7553, 0.456], ["O", 0.3063, 0.4378, 0.7994], ["O", 0.6785, 0.0306, 0.5682], ["La", 0.4847, 0.5074, 0.1589], ["O", 0.4771, 0.9243, 0.3015], ["O", 0.6101, 0.1758, 0.9731], ["Si", 0.7368, 0.7206, 0.2745], ["Si", 0.6805, 0.7415, 0.0512], ["O", 0.778, 0.4786, 0.8295]]}, "structure_after_r2scan": {"lattice_angstrom": [[11.674, -0.02, 0.04], [-0.02, 11.556, 0.178], [0.04, 0.178, 11.524]], "sites_fractional": [["La", 0.5689, 0.5339, 0.8299], ["O", 0.7842, 0.8737, 0.2535], ["O", 0.5543, 0.5946, 0.5433], ["O", 0.8276, 0.2008, 0.9159], ["N", 0.6111, 0.7455, 0.3568], ["O", 0.6364, 0.0621, 0.257], ["La", 0.1536, 0.4112, 0.9799], ["La", 0.2608, 0.5475, 0.4337], ["N", 0.1784, 0.5525, 0.6378], ["Si", 0.9343, 0.8462, 0.2532], ["N", 0.5022, 0.3237, 0.7944], ["O", 0.9734, 0.3966, 0.0763], ["Si", 0.5054, 0.2747, 0.933], ["Si", 0.0672, 0.4709, 0.6017], ["O", 0.3876, 0.0373, 0.1225], ["O", 0.1096, 0.1062, 0.6686], ["O", 0.4005, 0.8333, 0.8794], ["Si", 0.3627, 0.99, 0.2536], ["O", 0.0758, 0.8225, 0.9446], ["O", 0.0156, 0.9113, 0.5898], ["Si", 0.043, 0.8169, 0.4894], ["La", 0.8624, 0.3071, 0.7407], ["N", 0.7667, 0.2838, 0.1335], ["O", 0.21, 0.6564, 0.2793], ["La", 0.8571, 0.8682, 0.8558], ["Si", 0.0536, 0.3987, 0.3295], ["O", 0.7171, 0.2239, 0.655], ["N", 0.8884, 0.7025, 0.2818], ["O", 0.0816, 0.6011, 0.0386], ["N", 0.5695, 0.8123, 0.6009], ["O", 0.466, 0.1502, 0.4996], ["N", 0.9772, 0.1726, 0.0878], ["O", 0.2954, 0.444, 0.1088], ["O", 0.61, 0.3786, 0.4676], ["Si", 0.2882, 0.3346, 0.2074], ["Si", 0.277, 0.755, 0.2095], ["O", 0.8875, 0.0876, 0.6473], ["N", 0.1924, 0.3765, 0.3072], ["O", 0.3909, 0.6409, 0.743], ["Si", 0.5137, 0.4692, 0.4927], ["Si", 0.182, 0.2213, 0.6284], ["O", 0.7922, 0.6618, 0.6778], ["Si", 0.2933, 0.1206, 0.0472], ["N", 0.979, 0.0217, 0.9123], ["N", 0.2269, 0.6547, 0.8695], ["N", 0.9573, 0.2888, 0.298], ["Si", 0.7391, 0.186, 0.0327], ["La", 0.5194, 0.9716, 0.9255], ["O", 0.8002, 0.1762, 0.4494], ["O", 0.9185, 0.6522, 0.8705], ["La", 0.5776, 0.2247, 0.3485], ["Si", 0.1506, 0.7087, 0.9813], ["Si", 0.3845, 0.351, 0.7197], ["Si", 0.3428, 0.1058, 0.4674], ["O", 0.0329, 0.2675, 0.8677], ["Si", 0.5265, 0.8082, 0.2468], ["N", 0.9693, 0.6939, 0.5017], ["O", 0.4135, 0.4224, 0.5941], ["Si", 0.9183, 0.1651, 0.3709], ["Si", 0.8697, 0.6121, 0.5708], ["Si", 0.8592, 0.5757, 0.7777], ["O", 0.315, 0.9691, 0.5046], ["Si", 0.0105, 0.0516, 0.5903], ["O", 0.8202, 0.557, 0.4518], ["O", 0.8127, 0.7897, 0.0338], ["O", 0.9804, 0.5123, 0.2648], ["O", 0.0873, 0.3279, 0.6267], ["N", 0.6041, 0.8613, 0.1223], ["O", 0.0131, 0.1136, 0.4622], ["N", 0.7758, 0.0412, 0.0758], ["N", 0.6878, 0.6436, 0.1658], ["O", 0.4374, 0.6132, 0.9647], ["N", 0.1983, 0.0305, 0.002], ["N", 0.9921, 0.9236, 0.1364], ["O", 0.0078, 0.8788, 0.3663], ["O", 0.2415, 0.7621, 0.0744], ["Si", 0.9105, 0.291, 0.1509], ["N", 0.9365, 0.5083, 0.6662], ["Si", 0.695, 0.9706, 0.1791], ["Si", 0.2623, 0.5734, 0.7498], ["Si", 0.6366, 0.916, 0.6572], ["O", 0.3359, 0.1042, 0.3249], ["O", 0.2424, 0.2303, 0.1204], ["O", 0.8902, 0.0688, 0.2771], ["Si", 0.9142, 0.0491, 0.138], ["O", 0.4228, 0.3181, 0.2394], ["O", 0.4441, 0.5066, 0.3752], ["O", 0.2387, 0.1907, 0.505], ["O", 0.1798, 0.788, 0.4915], ["O", 0.6451, 0.6944, 0.9317], ["O", 0.3918, 0.1863, 0.9586], ["O", 0.2899, 0.2474, 0.7095], ["Si", 0.2949, 0.8494, 0.4377], ["Si", 0.9695, 0.1629, 0.9399], ["O", 0.5339, 0.3911, 0.0033], ["N", 0.042, 0.4811, 0.4547], ["Si", 0.947, 0.5917, 0.3803], ["N", 0.2685, 0.8795, 0.2885], ["Si", 0.37, 0.7001, 0.8767], ["O", 0.4202, 0.7261, 0.2033], ["Si", 0.537, 0.7298, 0.4943], ["Si", 0.7655, 0.1237, 0.5796], ["Si", 0.0793, 0.9549, 0.9993], ["La", 0.8883, 0.5804, 0.0797], ["N", 0.6671, 0.9409, 0.7935], ["O", 0.3956, 0.7495, 0.4583], ["O", 0.3018, 0.4421, 0.7996], ["O", 0.6922, 0.0082, 0.5613], ["La", 0.4832, 0.5118, 0.153], ["O", 0.4764, 0.9242, 0.3028], ["O", 0.6095, 0.1807, 0.9733], ["Si", 0.7379, 0.7204, 0.2799], ["Si", 0.6818, 0.7441, 0.0538], ["O", 0.7746, 0.4762, 0.8307]]}, "run_times": ["r²SCAN and HSE06 on the channel's crystal in our DFT code (4 atoms): 11 s on 16 vCPUs (Intel Xeon).", "melt, quench and vibrations of the glass with PET-MAD, 6 runs (114 atoms): 2,198 to 2,307 s each on 4 vCPUs (AMD EPYC).", "r²SCAN relaxation of the glass in our DFT code, 6 runs (114 atoms): 199 to 964 s each on 16 vCPUs (AMD EPYC, Intel Xeon).", "levels of the glass in our DFT code, once with HSE06 and twice with dielectric-dependent PBE0, 6 runs (114 atoms): 216 to 518 s each on 16 vCPUs (AMD EPYC, Intel Xeon).", "melt and quench of the insulator on the channel with PET-MAD, 10 runs (295 atoms): 745 to 1,909 s each on 16 vCPUs (AMD EPYC, Intel Xeon).", "r²SCAN relaxation of the stack in our DFT code, 10 runs (385 atoms): 384 to 1,201 s each on 16 vCPUs (AMD EPYC, Intel Xeon)."]}